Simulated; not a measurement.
{"formula": "NiCo2Ti3(PO4)6", "space_group": "R3", "property": "Bader charges", "method": {"name": "r²SCAN+U (U = 2.4 eV on Ni, 2.3 eV on Co and 1.4 eV on Ti), with Bader's analysis of the density", "program": "our DFT code", "known_error": "In our tests on over 100 crystals, our DFT code's and VASP's mean charges of an element differed by 0.01 e in the median, and by about 0.3 e at most, in perchlorates, where our DFT code's match a calculation with all the electrons."}, "notes": ["Sites are numbered by element in the order of the structure's list, and are given only where an element's atoms differ by 0.05 e or more.", "A Bader charge is not an oxidation state: in a salt it's usually smaller, and in an alloy it also counts how the atoms share the space.", "Our own script averages the atoms' charges, and gives any maximum of the density on a bond between two like atoms of a non-metal or metalloid to those atoms.", "The remaining notes are on the crystal's structure and ground state.", "In our tests on oxides, the gap in r²SCAN with a U missed measured ones by 0.5 eV on average, and was about as often too wide as too narrow.", "r²SCAN+U can choose the wrong magnetic order, or give one to a crystal that really has none."], "caution": "The crystal's structure or ground state is in some doubt; see the notes after the results.", "values": {"mean_charges_e": {"Ni": 1.47, "Co": 1.52, "Ti": 2.48, "P": 3.9, "O": -1.47}, "charges_of_unlike_sites_e": {"O1": -1.52, "O2": -1.48, "O3": -1.44, "O4": -1.51, "O5": -1.42, "O6": -1.44, "O7": -1.48, "O8": -1.49}, "mean_basin_volumes_Å3": {"Ni": 8.5, "Co": 10.7, "Ti": 6.8, "P": 2.8, "O": 15.0}}, "structure": {"cell": {"a": 8.552, "c": 20.526}, "sites": [["Ni", "3a", 0, 0, 0.0014], ["Co", "3a", 0, 0, 0.14], ["Co", "3a", 0, 0, 0.6407], ["Ti", "3a", 0, 0, 0.2847], ["Ti", "3a", 0, 0, 0.497], ["Ti", "3a", 0, 0, 0.7877], ["P", "9b", 0.0005, 0.2944, 0.8945], ["P", "9b", 0.0373, 0.665, 0.0585], ["O", "9b", -0.0018, 0.2022, 0.9558], ["O", "9b", 0.0069, 0.1767, 0.5629], ["O", "9b", 0.0244, 0.8256, 0.4508], ["O", "9b", 0.0241, 0.8327, 0.0699], ["O", "9b", 0.1467, 0.4755, 0.4996], ["O", "9b", 0.1438, 0.6694, 0.9974], ["O", "9b", 0.1712, 0.4834, 0.8844], ["O", "9b", 0.1709, 0.6857, 0.3841]], "relaxed_in": "r²SCAN+U (U = 2.4 eV on Ni, 2.3 eV on Co and 1.4 eV on Ti)", "starting_structure": "a calculated one from the Materials Project"}, "ground_state": {"method": "r²SCAN+U", "program": "our DFT code", "energy_above_hull_meV_per_atom": 18, "magnetic_order": "ferrimagnetic", "kind_of_order_is_decided_in_this_method": false}, "notes_on_the_results": {"notes": ["The remaining notes are on the crystal's structure and ground state.", "The magnetic order is undecided, since the lowest states are too close to rank with confidence."]}, "run_times": {"this_property": ["Our DFT code, r²SCAN+U single point with Bader charges (36 atoms, 144 k-points, spin-polarised): 5.0 min on 16 vCPUs (AMD EPYC)."]}}